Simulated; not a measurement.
{"formula": "Sr2In3Bi3", "space_group": "Pmmm", "property": "surface energy and work function", "of": {"face": "(1 1 2)", "termination": "In, with Sr2InBi3 at 0.11 Å beneath it as cut"}, "method": {"name": "r²SCAN+rVV10 on a slab", "program": "dft", "known_error": "In our r²SCAN tests, work functions were 0.2 eV too low on average and up to 0.7 (37 faces of 16 crystals), and five elements' mean surface energies within 21% of measurement; compounds' are untested."}, "notes": ["The surface stress is rough: in our test on one face of a metal, it went from 0.8 to 1.9 N/m with the mesh and the thickness.", "The cut breaks 9.5 In–Bi (3.41 to 3.66 Å), 7.1 Sr–Bi (3.44 to 3.52 Å), 7.1 Sr–In (3.50 to 3.54 Å), 2.4 Bi–Bi (3.49 Å) and 2.4 In–In (3.32 Å) bonds per nm², for the two new faces together.", "The slab is bare and stoichiometric. A learned potential (PET-OMat) chose its cut and starting positions, from which r²SCAN+rVV10 relaxed it, with its middle held. A reconstruction may have been missed, and no other thickness was tried.", "The values leave out spin–orbit coupling."], "structure": {"cell": {"a": 4.817, "b": 5.058, "c": 9.866}, "sites": [["Sr", "2q", 0, 0, 0.2515], ["In", "1e", 0, 0.5, 0], ["In", "2t", 0.5, 0.5, 0.2312], ["Bi", "1b", 0.5, 0, 0], ["Bi", "1d", 0.5, 0, 0.5], ["Bi", "1g", 0, 0.5, 0.5]], "relaxed_in": "r²SCAN+rVV10", "starting_structure": "a calculated one from the Alexandria database", "slab": {"atoms": 32, "thickness_A": 11.4, "surface_cell": {"a": 6.99, "b": 12.09, "gamma": 91.6}}}, "values": {"surface_energy_J_per_m2": 0.52, "work_function_eV": 3.54, "tensile_surface_stress_averaged_over_directions_N_per_m": 0.4, "outer_atoms_move_out_from_slab_middle_A": {"In": -0.18}}, "ground_state": {"method": "r²SCAN+rVV10", "program": "dft", "energy_above_hull_meV_per_atom": 72, "magnetic_order": "none"}, "run_times": {"this_property": ["The learned potential PET-OMat, first guess at the structure, which DFT may not use (8 atoms): 6 s on 4 vCPUs (Intel Xeon).", "The learned potential PET-OMat, screening and relaxations of candidate slabs, 3 runs (at most 112 atoms): from 22 s (1 face) to 3.8 min (12 faces) on 16 vCPUs, summing to 4.8 min.", "r²SCAN+rVV10 relaxation in a fixed cell, 6 runs (cell with vacuum): from 20 s (16 atoms, 64 k-points, 4 steps) to 3.5 min (32 atoms, 32 k-points, 12 steps) on 16 vCPUs, summing to 8.8 min.", "r²SCAN+rVV10 single point, 10 runs: from 9 s (8 atoms, 936 k-points) to 3.1 min (32 atoms, 66 k-points, cell with vacuum) on 16 vCPUs, summing to 10 min.", "Together these used 6.3 vCPU-hours.", "These runs were for 6 cuts of its faces together."]}}